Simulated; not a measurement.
{"formula": "SrCuZnF6", "space_group": "C2", "property": "refractive index and optical absorption", "method": {"name": "r²SCAN by independent particles, moved to HSE06's gap, without excitons, local fields, phonons or spin–orbit coupling", "program": "dft", "known_error": "We have no test on magnets, and in our tests on 54 other crystals with direct gaps over 1.2 eV, it missed the refractive index measured below the gap by 3% on average."}, "notes": ["The onsets share the error of HSE06's gap. In our tests on 44 magnetic insulators of 3d metals, HSE06 missed the measured gap, mostly an edge of absorption, by 0.7 eV on average, and was usually too wide.", "The remaining notes are on the crystal's structure and ground state.", "r²SCAN can choose the wrong magnetic order, or give one to a crystal that really has none."], "caution": "Some of these results are doubtful; see the notes after them.", "values": {"refractive_index_at_long_wavelengths": 1.45, "electronic_permittivity": 2.1, "refractive_index_at_589_nm": 1.46, "refractive_index_at_589_nm_by_polarisation": {"at 51° from c": 1.43, "at 5° from b": 1.47, "at 27° from a": 1.47}, "birefringence_at_long_wavelengths": 0.032, "birefringence_at_589_nm": 0.034, "abbe_number": 95, "onset_of_direct_absorption_at_1_per_μm_eV": 4.79, "onset_above_band_gap_eV": 0.03, "onset_of_direct_absorption_at_10_per_μm_eV": 7.99, "direct_absorption_at_589_nm_per_μm": 0, "efficiency_of_an_ideal_solar_cell_0.5_μm_thick_by_direct_absorption_percent": 0.0}, "structure": {"cell": {"a": 11.26, "b": 8.674, "c": 5.538, "beta": 114.4}, "sites": [["Sr", "2a", 0, 0, 0], ["Sr", "2b", 0, 0.3994, 0.5], ["Cu", "4c", 0.2395, 0.6207, 0.1924], ["Zn", "4c", 0.2361, 0.7789, 0.6859], ["F", "4c", 0.1216, 0.1708, 0.3731], ["F", "4c", 0.1407, 0.946, 0.7758], ["F", "4c", 0.1419, 0.6079, 0.7591], ["F", "4c", 0.1428, 0.4715, 0.2769], ["F", "4c", 0.1479, 0.2478, 0.9003], ["F", "4c", 0.1503, 0.7943, 0.2823]], "relaxed_in": "r²SCAN", "starting_structure": "a calculated one from the Alexandria database"}, "ground_state": {"method": "r²SCAN", "program": "dft", "energy_above_hull_meV_per_atom": 33, "magnetic_order": "ferromagnetic", "kind_of_order_is_decided_in_this_method": false}, "notes_on_the_results": {"notes": ["Every transition is moved up by 3.35 eV, which makes the least direct gap 4.78 eV, as in HSE06. The band gap in HSE06 is 4.76 eV, and without phonons nothing is absorbed between the two.", "The transition across r²SCAN's least direct gap, at Γ, is forbidden or nearly so: its Kane energy 2|p|²/m is under 0.01 eV. No transition at that point up to 3.0 eV higher has a mean Kane energy of 1 eV.", "The polarisations' onsets lie close together: their spread, from where one reaches 1 per μm to where all do, is 0.04 eV.", "Up to 12 eV, the mean ε₂, smoothed, has a peak of 0.89 at 8.9 eV.", "The shift exceeds the gap that it corrects, so the strength of the absorption near the edge is uncertain. Where that absorption is strong, the index is uncertain too, even at long wavelengths. In a magnet one shift for all transitions is crude, and those within an ion's own shell, which colour many such crystals, are missing.", "The remaining notes are on the crystal's structure and ground state.", "The crystal's relaxation began in space group P312 with 9 atoms in the primitive cell, and didn't keep that symmetry.", "The magnetic order is undecided, since the lowest states are too close to rank with confidence.", "Without a U, the gap in r²SCAN of a compound with moments on an open d shell can be several times too narrow."]}, "run_times": {"this_property": ["HSE06 single point with band energies (18 atoms, 36 k-points, bands at 4 k-points, spin-polarised): 79 s on 16 vCPUs (AMD EPYC).", "r²SCAN single point with independent-particle optics, 2 runs (18 atoms, 175 k-points, spin-polarised): 70 s (1 k-point for the optics, 34 empty bands) and 6.1 min (64 empty bands) on 16 vCPUs (AMD EPYC).", "Together these used 2.3 vCPU-hours."]}}